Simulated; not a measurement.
{"formula": "Mn2FeAlO6", "space_group": "P1", "property": "band gap and magnetic moments under pressure", "method": {"name": "r²SCAN+U (U = 1.7 eV on Mn and 2.5 eV on Fe), from cells of slightly less and more volume with the shape and atoms relaxed, at 0 K", "program": "dft", "known_error": "In our tests of r²SCAN on nine mostly stiff crystals without moments, the gap's dE/d ln V was on average 1.0 eV from the measured one and its dE/dP 7 meV per GPa, though a soft crystal's error per GPa can be many times that, and those tests say nothing of a magnet's slopes."}, "notes": ["The remaining notes are on the crystal's structure and ground state.", "In our tests on oxides, the gap in r²SCAN with a U missed measured ones by 0.5 eV on average, and was about as often too wide as too narrow.", "r²SCAN+U can choose the wrong magnetic order, or give one to a crystal that really has none."], "values": {"gap_slope_with_pressure_meV_per_GPa": -9.1, "gap_slope_with_log_volume_eV": 1.77, "least_direct_gap_slope_with_log_volume_eV": 1.9, "log_moment_slope_with_log_volume": 0.27, "hydrostatic_bulk_modulus_GPa": 195}, "structure": {"cell": {"a": 4.959, "b": 5.019, "c": 5.295, "alpha": 64.91, "beta": 62.47, "gamma": 60.37}, "sites": [["Mn", "1a", 0, 0, 0], ["Mn", "1a", 0.5028, 0.5009, 0.4863], ["Fe", "1a", 0.7117, 0.7158, 0.8729], ["Al", "1a", 0.1971, 0.2043, 0.3928], ["O", "1a", 0.1113, 0.4195, 0.6695], ["O", "1a", 0.2864, 0.9336, 0.1867], ["O", "1a", 0.401, 0.8108, 0.6867], ["O", "1a", 0.5812, 0.29, 0.2014], ["O", "1a", 0.8166, 0.0947, 0.6999], ["O", "1a", 0.9038, 0.5673, 0.2156]], "relaxed_in": "r²SCAN+U (U = 1.7 eV on Mn and 2.5 eV on Fe)", "starting_structure": "a calculated one from the Alexandria database"}, "ground_state": {"method": "r²SCAN+U", "program": "dft", "energy_above_hull_meV_per_atom": 50, "band_gap_eV": 0.43, "magnetic_order": "ferrimagnetic"}, "notes_on_the_results": {"notes": ["With 2% less and more volume (steps of 0.02 in ln V), and the shape and atoms relaxed, in the same magnetic order, the pressure changes by +4.12 and −3.68 GPa, which is a bulk modulus of 195 GPa. Each 1% of volume changes a by 0.32%, b by 0.33% and c by 0.27%, and the angles too.", "The r²SCAN+U gap changes by −34 meV when squeezed and by +37 meV when stretched, so dE/d ln V is 1.77 eV and dE/dP is −9.1 meV per GPa.", "The least direct gap changes by −37 meV when squeezed and by +39 meV when stretched, so its dE/d ln V is 1.90 eV and its dE/dP is −9.7 meV per GPa.", "The integral of the spin density's size, which is 1.28 μB per atom, changes by −0.54% when squeezed and by +0.53% when stretched, so d ln m/d ln V is 0.27. The net moment doesn't change."]}, "run_times": {"this_property": ["r²SCAN+U relaxation in a fixed cell, 9 runs (10 atoms, 448 k-points, spin-polarised): from 34 s (2 steps) to 1.8 min (6 steps) on 16 vCPUs (AMD EPYC), summing to 10 min.", "r²SCAN+U single point with band energies, 3 runs (10 atoms, 448 k-points, spin-polarised): from 17 s (bands at 160 k-points) to 30 s (bands at 161 k-points) on 16 vCPUs (AMD EPYC), summing to 74 s.", "Together these used 3.0 vCPU-hours."]}}